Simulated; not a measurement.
{"material": "amorphous SiO₂/largely crystalline HfO₂ with an oxide layer of 50% Ga and 50% Y", "family": "dipole layers between amorphous silica and largely crystalline hafnia", "design": {"dopant": "Ga", "codopant": "Y", "share": 50}, "added_cations_1e14_per_cm2": {"Ga": 3.63, "Y": 3.63}, "method": "Learned potentials made this structure. NEP89 quenched the two films, and PET-MAD relaxed them, and then, with every mass set to 25 u, melted the middle of the stack at 5000 K, held it at 3200 K for 4.5 ps, cooled it to 1400 K in 9 ps and then to 100 K, and relaxed it. r²SCAN at 500 eV (PAW, Γ point, dipole correction) then relaxed it for up to 12 steps, towards 0.12 eV/Å. Atoms tagged 0 stayed where the potentials put them, and those tagged 2 moved as one body. The undoped stacks' and crystalline oxides' values were calculated beforehand in the DFT code, with the same PAW files. A threshold shift is the vacuum step of a blank, which is the same stack with a layer of HfO₂, less this stack's.", "check_against_measurements": "This method missed its check: for six elements, differences between mean shifts were 0.32 V off, where 0.25 was allowed and predicting no change gives 0.44. That supports a large change's direction, and not its size. The other quantities are unchecked. No measured shift was compared for Ga. Measured with Y alone, in other stacks: −0.14 V for 0.1 nm of its oxide, and −0.22 V for 0.7 nm (Zheng et al., IEEE Transactions on Electron Devices, 2022).", "limits": "There is no silicon channel, gate metal or fixed charge, and the layer was put at the interface by hand. The potentials have no explicit long-range electrostatics. PET-MAD's energies favour large dipoles more than r²SCAN's do, so it probably exaggerates differences between layers. The slab's free faces can set its gap. The melt's height is fixed by an assumed volume for each oxide, which the added thickness mostly repeats.", "note": "This is one small glass. Its step scatters from glass to glass by 0.6 to 1.2 V, depending on the layer, so only the mean of many is a prediction. A state's shares are as the DFT code divides it among the atoms, and another division would give other shares.", "zero_of_the_shifts": "The blank only adds HfO₂ to HfO₂, which should shift nothing, yet its vacuum step lies 0.26 ± 0.05 V from that of the stack with no layer, for an unknown cause. So the zero of these shifts is unsure by about that much, and those from the blank were mostly more negative than the measured ones. This layer's mean shift is negative from the blank and positive from the stack with no layer, so the calculation doesn't show which way it moves a threshold.", "threshold_shift_of_all_cells_V": {"mean": -0.249, "standard_error": 0.071, "cells": 126, "mean_from_the_stack_with_no_layer": 0.009}, "r2SCAN": {"vacuum_step_hafnia_less_silica_eV": -0.821, "slab_gap_eV": 4.165, "highest_filled_state_shares": {"Si": 0.0, "O": 0.95, "Hf": 0.04, "Ga": 0.01, "Y": 0.0}, "lowest_empty_state_shares": {"Si": 0.0, "O": 0.4, "Hf": 0.59, "Ga": 0.01, "Y": 0.0}, "threshold_shift_V": -1.154, "largest_force_left_eV_per_angstrom": 0.073, "dopants": {"Ga": {"effective_coordination_number": 3.78, "oxygen_bond_angstrom": 1.842, "share_of_its_oxygens_on_Si": 0.43, "share_of_its_oxygens_on_Hf": 0.57}, "Y": {"effective_coordination_number": 5.43, "oxygen_bond_angstrom": 2.266, "share_of_its_oxygens_on_Si": 0.43, "share_of_its_oxygens_on_Hf": 0.67}}, "Si_O_Si_bridges": 39, "oxygens_on_one_Si": 19, "O_O_bonds": 0}, "structure_from_the_learned_potentials": {"cell_angstrom": [10.5, 10.5, 29.0], "elements": "Si Si O O O Si O Si Si O O Si O O Si O O O O O O Si O O Si Si Si Si O O O Si O O O O Si O Si O O O O O Si O O O Si O O Si O Si O O Si O O O Si O Si O O O O O Si O Si O O O O Hf O Hf O Hf O O Hf O Hf Hf O O Hf O O O Hf O Hf O Hf O O O Hf O Hf O Hf Hf O Hf O O O O O O O O O O O O Hf O O O O Hf Hf O O Hf O O O Hf Hf Hf O Hf O O Hf O O O Ga O Y O Ga O Ga Y O O O Ga Y O O Y O O O O", "tags": "01101100010001111011011010111101100111011111110010010011101000001100010021211111222212222112121221111122111221211121212122121212122221222111221111111111111111111111", "positions_angstrom": [[5.265, 9.789, 6.229], [7.52, 5.769, 9.223], [2.847, 5.884, 11.801], [4.364, 3.748, 6.634], [8.57, 5.229, 10.341], [1.27, 5.96, 12.16], [2.082, 4.79, 7.285], [4.171, 7.804, 8.243], [0.012, 1.104, 6.956], [3.193, 9.685, 11.988], [4.382, 6.175, 7.962], [0.307, 8.926, 5.965], [2.952, 1.602, 7.439], [8.781, 2.09, 16.436], [9.739, 8.107, 11.37], [6.527, 7.744, 15.678], [2.899, 3.386, 12.664], [5.263, 8.869, 7.607], [9.481, 2.894, 10.946], [9.844, 9.5, 12.15], [6.665, 4.502, 8.755], [3.842, 9.883, 10.518], [1.762, 2.917, 9.21], [0.81, 10.486, 6.068], [2.692, 0.078, 13.239], [8.231, 9.89, 6.202], [3.794, 5.318, 19.96], [7.008, 7.522, 11.424], [3.826, 0.872, 14.059], [1.862, 9.525, 14.251], [0.596, 0.721, 8.454], [7.986, 2.462, 11.6], [9.885, 0.286, 15.024], [3.448, 6.298, 5.593], [4.139, 8.991, 5.303], [7.098, 9.042, 10.933], [6.604, 10.41, 11.582], [6.719, 3.13, 10.886], [2.056, 1.378, 8.772], [0.652, 7.347, 11.669], [9.497, 8.218, 9.763], [9.339, 7.222, 16.483], [6.574, 6.752, 10.053], [8.124, 2.873, 13.143], [9.869, 4.34, 10.261], [7.825, 0.921, 11.245], [1.498, 8.148, 5.174], [10.365, 4.466, 8.761], [10.233, 1.662, 15.787], [6.758, 9.815, 5.543], [2.825, 8.132, 7.384], [5.725, 3.525, 9.683], [8.307, 6.558, 8.054], [2.994, 7.885, 5.776], [3.964, 8.429, 9.752], [2.839, 0.419, 9.772], [3.815, 4.562, 11.979], [8.932, 0.849, 6.593], [8.518, 7.218, 11.979], [9.318, 9.075, 5.275], [3.603, 5.219, 6.854], [0.397, 2.699, 6.846], [4.455, 2.186, 7.241], [5.073, 0.924, 6.404], [4.464, 4.176, 10.508], [0.608, 4.766, 11.195], [5.297, 2.321, 8.64], [10.45, 8.149, 7.383], [1.056, 3.74, 7.954], [5.222, 0.204, 10.747], [9.045, 8.014, 8.212], [8.076, 9.159, 7.634], [2.094, 5.622, 23.767], [5.919, 7.242, 12.507], [9.09, 5.622, 23.763], [5.85, 8.932, 17.447], [5.722, 10.383, 16.185], [5.44, 3.106, 18.523], [0.278, 3.892, 18.282], [7.618, 0.326, 19.526], [9.083, 2.813, 23.823], [2.089, 0.372, 23.773], [0.341, 1.664, 23.401], [0.345, 0.41, 21.817], [8.788, 3.206, 18.222], [9.096, 9.501, 22.303], [9.095, 0.373, 23.774], [0.34, 3.136, 22.014], [3.842, 6.912, 23.399], [3.851, 8.332, 17.067], [4.838, 4.853, 13.209], [5.591, 8.062, 23.826], [7.744, 3.424, 15.052], [5.587, 0.372, 23.759], [3.258, 6.325, 17.318], [7.35, 0.405, 21.817], [2.093, 4.25, 22.296], [9.043, 4.428, 20.083], [4.503, 5.624, 15.818], [1.934, 1.697, 19.508], [7.63, 6.247, 16.539], [2.236, 9.772, 20.209], [9.087, 4.247, 22.297], [7.328, 5.658, 21.817], [0.316, 5.519, 19.574], [3.763, 0.646, 19.66], [3.92, 1.848, 17.836], [5.585, 4.252, 22.299], [2.094, 2.814, 23.824], [9.156, 9.699, 20.274], [2.092, 8.064, 23.825], [0.934, 1.609, 16.861], [3.834, 6.76, 19.274], [2.055, 6.936, 15.658], [7.346, 8.382, 22.014], [7.841, 9.498, 18.036], [5.587, 5.62, 23.778], [5.532, 9.927, 19.393], [3.83, 0.403, 21.812], [5.113, 2.027, 20.115], [5.592, 9.493, 22.296], [5.584, 2.812, 23.824], [9.374, 1.548, 19.299], [3.843, 8.378, 22.006], [7.113, 4.506, 18.079], [3.837, 1.663, 23.393], [2.09, 2.922, 17.855], [3.839, 3.126, 21.998], [2.228, 4.723, 20.248], [7.341, 6.911, 23.401], [0.345, 8.382, 22.004], [0.346, 5.659, 21.812], [7.334, 3.132, 22.004], [0.45, 0.195, 19.615], [0.345, 6.916, 23.395], [2.093, 9.5, 22.297], [3.846, 5.655, 21.815], [5.478, 6.654, 14.327], [1.34, 6.175, 17.991], [0.827, 5.346, 13.579], [7.337, 1.666, 23.395], [9.097, 8.062, 23.826], [7.136, 5.377, 14.739], [5.358, 4.661, 20.172], [0.141, 10.111, 13.595], [3.732, 4.434, 18.368], [4.052, 3.543, 14.871], [4.376, 8.485, 14.32], [5.272, 10.171, 14.485], [7.101, 1.967, 18.454], [9.431, 8.38, 17.962], [0.738, 3.068, 12.798], [9.379, 6.929, 19.218], [0.309, 9.507, 18.091], [5.977, 2.986, 15.688], [2.902, 8.475, 15.41], [7.372, 5.99, 19.714], [1.357, 0.947, 12.838], [6.616, 7.12, 18.098], [0.494, 5.425, 15.856], [2.295, 4.034, 16.14], [10.491, 2.917, 14.762], [6.434, 10.432, 13.161], [8.933, 4.573, 16.362]]}, "structure_after_r2SCAN": {"cell_angstrom": [10.5, 10.5, 29.0], "elements": "Si Si O O O Si O Si Si O O Si O O Si O O O O O O Si O O Si Si Si Si O O O Si O O O O Si O Si O O O O O Si O O O Si O O Si O Si O O Si O O O Si O Si O O O O O Si O Si O O O O Hf O Hf O Hf O O Hf O Hf Hf O O Hf O O O Hf O Hf O Hf O O O Hf O Hf O Hf Hf O Hf O O O O O O O O O O O O Hf O O O O Hf Hf O O Hf O O O Hf Hf Hf O Hf O O Hf O O O Ga O Y O Ga O Ga Y O O O Ga Y O O Y O O O O", "tags": "01101100010001111011011010111101100111011111110010010011101000001100010021211111222212222112121221111122111221211121212122121212122221222111221111111111111111111111", "positions_angstrom": [[5.265, 9.789, 6.229], [7.538, 5.755, 9.23], [2.824, 5.755, 11.868], [4.364, 3.748, 6.634], [8.588, 5.201, 10.34], [1.24, 5.806, 12.201], [2.082, 4.79, 7.285], [4.171, 7.804, 8.243], [0.012, 1.104, 6.956], [3.172, 9.591, 11.995], [4.382, 6.175, 7.962], [0.307, 8.926, 5.965], [2.952, 1.602, 7.439], [8.739, 1.747, 16.453], [9.757, 8.012, 11.356], [6.554, 7.432, 15.712], [2.866, 3.222, 12.617], [5.263, 8.869, 7.607], [9.446, 2.804, 10.872], [9.916, 9.429, 12.068], [6.665, 4.502, 8.755], [3.809, 9.862, 10.534], [1.768, 2.916, 9.203], [0.81, 10.486, 6.068], [2.696, -0.084, 13.302], [8.231, 9.89, 6.202], [3.738, 4.859, 19.947], [6.996, 7.448, 11.461], [3.834, 0.692, 14.127], [1.884, 9.318, 14.284], [0.596, 0.721, 8.454], [7.97, 2.374, 11.555], [9.764, 0.008, 14.944], [3.448, 6.298, 5.593], [4.139, 8.991, 5.303], [7.022, 8.966, 10.967], [6.557, 10.345, 11.607], [6.716, 3.087, 10.867], [2.056, 1.378, 8.772], [0.628, 7.196, 11.707], [9.508, 8.16, 9.758], [9.316, 6.862, 16.502], [6.575, 6.706, 10.071], [8.127, 2.744, 13.099], [9.859, 4.271, 10.256], [7.781, 0.832, 11.224], [1.498, 8.148, 5.174], [10.365, 4.466, 8.761], [10.159, 1.354, 15.732], [6.758, 9.815, 5.543], [2.825, 8.132, 7.384], [5.727, 3.518, 9.679], [8.307, 6.558, 8.054], [2.994, 7.885, 5.776], [3.945, 8.422, 9.744], [2.818, 0.414, 9.788], [3.785, 4.42, 11.982], [8.932, 0.849, 6.593], [8.518, 7.172, 11.985], [9.318, 9.075, 5.275], [3.603, 5.219, 6.854], [0.397, 2.699, 6.846], [4.455, 2.186, 7.241], [5.073, 0.924, 6.404], [4.444, 4.125, 10.496], [0.598, 4.628, 11.212], [5.297, 2.321, 8.64], [10.45, 8.149, 7.383], [1.056, 3.74, 7.954], [5.184, 0.181, 10.779], [9.045, 8.014, 8.212], [8.076, 9.159, 7.634], [2.033, 5.129, 23.763], [5.959, 7.088, 12.568], [9.029, 5.128, 23.76], [5.838, 8.557, 17.44], [5.699, 10.065, 16.238], [5.383, 2.663, 18.503], [0.236, 3.426, 18.289], [7.57, -0.112, 19.555], [9.022, 2.319, 23.819], [2.028, -0.122, 23.769], [0.28, 1.17, 23.397], [0.284, -0.084, 21.814], [8.726, 2.772, 18.269], [9.036, 9.008, 22.3], [9.034, -0.12, 23.771], [0.279, 2.643, 22.011], [3.781, 6.418, 23.395], [3.817, 7.997, 17.106], [4.832, 4.656, 13.197], [5.531, 7.568, 23.822], [7.744, 3.13, 15.05], [5.526, -0.122, 23.756], [3.211, 5.979, 17.339], [7.289, -0.089, 21.813], [2.032, 3.756, 22.292], [8.987, 3.976, 20.091], [4.465, 5.355, 15.806], [1.867, 1.234, 19.42], [7.605, 5.888, 16.58], [2.174, 9.318, 20.21], [9.026, 3.754, 22.294], [7.267, 5.165, 21.813], [0.267, 5.046, 19.573], [3.694, 0.199, 19.638], [3.867, 1.434, 17.804], [5.524, 3.758, 22.296], [2.033, 2.32, 23.82], [9.101, 9.218, 20.266], [2.031, 7.57, 23.821], [0.932, 1.241, 16.708], [3.772, 6.326, 19.31], [2.001, 6.67, 15.711], [7.286, 7.889, 22.01], [7.81, 9.089, 18.043], [5.526, 5.126, 23.774], [5.493, 9.502, 19.383], [3.769, -0.091, 21.808], [5.023, 1.584, 20.098], [5.532, 9.0, 22.292], [5.524, 2.318, 23.82], [9.316, 1.102, 19.331], [3.782, 7.885, 22.002], [7.058, 4.085, 18.092], [3.776, 1.169, 23.389], [2.05, 2.505, 17.782], [3.778, 2.633, 21.995], [2.183, 4.236, 20.231], [7.28, 6.418, 23.397], [0.284, 7.889, 22.0], [0.286, 5.166, 21.808], [7.274, 2.638, 22.001], [0.402, -0.246, 19.634], [0.284, 6.422, 23.391], [2.033, 9.006, 22.294], [3.785, 5.162, 21.811], [5.48, 6.405, 14.35], [1.296, 5.729, 18.003], [0.783, 5.149, 13.6], [7.277, 1.172, 23.391], [9.036, 7.568, 23.823], [7.1, 5.068, 14.765], [5.29, 4.193, 20.166], [0.174, 9.894, 13.586], [3.692, 4.035, 18.327], [4.05, 3.292, 14.847], [4.373, 8.256, 14.363], [5.269, 9.955, 14.529], [7.052, 1.545, 18.501], [9.394, 7.978, 18.008], [0.696, 2.903, 12.812], [9.316, 6.457, 19.192], [0.271, 9.108, 18.08], [5.965, 2.676, 15.667], [2.885, 8.191, 15.44], [7.299, 5.551, 19.721], [1.365, 0.8, 12.932], [6.529, 6.707, 18.119], [0.439, 5.136, 15.886], [2.259, 3.705, 16.103], [10.348, 2.653, 14.737], [6.392, 10.338, 13.188], [8.892, 4.24, 16.396]]}, "run_times": ["melt and quench of 2 cells with the learned potential PET-MAD, 64 runs (164 atoms): 1,965 to 5,488 s each on 4 vCPUs (AMD EPYC, Intel Xeon).", "r²SCAN relaxation, 127 runs (164 atoms): 103 to 983 s each on 16 vCPUs (AMD EPYC, Intel Xeon).", "HSE06 single point, 4 runs (164 atoms): 441 to 606 s each on 16 vCPUs (AMD EPYC)."]}